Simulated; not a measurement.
{"formula": "Ag3BrCl4", "space_group": "Cc", "property": "refractive index and optical absorption", "method": {"name": "r²SCAN+rVV10 by independent particles, moved to HSE06's gap, without excitons, local fields, phonons or spin–orbit coupling", "program": "dft", "known_error": "We have no test on magnets, and in our tests on 54 other crystals with direct gaps over 1.2 eV, it missed the refractive index measured below the gap by 3% on average."}, "notes": ["The onsets share the error of HSE06's gap. We have no test on such magnets, and in our tests on 44 magnetic insulators of 3d metals HSE06 missed the measured gap by 0.7 eV on average.", "Coordinates of k are in the reciprocal axes of the conventional cell.", "The remaining notes are on the crystal's structure and ground state.", "r²SCAN+rVV10 can choose the wrong magnetic order, or give one to a crystal that really has none."], "caution": "Some of these results are doubtful; see the notes after them.", "values": {"refractive_index_at_long_wavelengths": 4.78, "electronic_permittivity": 22.9, "refractive_index_at_589_nm": 1.43, "refractive_index_at_589_nm_by_polarisation": {"perpendicular to the bc plane": 1.35, "along b": 1.66, "along c": 1.52}, "birefringence_at_long_wavelengths": 2.726, "birefringence_at_589_nm": 0.312, "abbe_number": null, "onset_of_direct_absorption_at_1_per_μm_eV": 0.5, "onset_above_band_gap_eV": 0.01, "onset_of_direct_absorption_at_10_per_μm_eV": 0.53, "direct_absorption_at_589_nm_per_μm": 27, "efficiency_of_an_ideal_solar_cell_0.5_μm_thick_by_direct_absorption_percent": 14.2}, "structure": {"cell": {"a": 12.562, "b": 6.516, "c": 10.336, "beta": 112.89}, "sites": [["Ag", "4a", 0, -0.0003, 0], ["Ag", "4a", 0.1024, 0.4852, 0.6948], ["Ag", "4a", 0.3863, -0.0007, 0.2953], ["Br", "4a", 0.2993, 0.3417, 0.3477], ["Cl", "4a", 0.0825, 0.3145, 0.9426], ["Cl", "4a", 0.1917, 0.151, 0.649], ["Cl", "4a", 0.4056, 0.1934, 0.0486], ["Cl", "4a", 0.4975, 0.289, 0.7476]], "relaxed_in": "r²SCAN+rVV10", "starting_structure": "a calculated one from the Alexandria database"}, "ground_state": {"method": "r²SCAN+rVV10", "program": "dft", "energy_above_hull_meV_per_atom": 31, "magnetic_order": "antiferromagnetic"}, "notes_on_the_results": {"notes": ["Every transition is moved up by 0.34 eV, which makes the least direct gap 0.50 eV, as in HSE06. That is also its band gap, to within 0.02 eV.", "The transition across r²SCAN+rVV10's least direct gap, at a point near k = (0.46, 0.38, −0.59), is weak: its Kane energy 2|p|²/m is 0.06 eV, as a mean over polarisations. No transition at that point up to 3.0 eV higher has a mean Kane energy of 1 eV. But absorption is strong just above that gap, so the transition across the least direct gap doesn't describe the edge.", "Up to 8 eV, the mean ε₂, smoothed by 0.1 eV, has a peak of 38 at 0.7 eV.", "Light of 589 nm lies above the direct gap, so the index there is the real part of a complex one, which we haven't tested and which can change fast with the wavelength. The mean index doesn't rise from 656 nm to 486, where it is 1.59 and 1.52, so it has no Abbe number.", "Sunlight (AM1.5G) offers 66.8 mA/cm² above the band gap of 0.49 eV, of which a film 500 nm thick on a mirror, with no reflection at its front, absorbs 66.7. With only the radiative loss of a perfect absorber with that gap, a film's efficiency would be 14.2%. That is as uncertain as the absorption near the edge.", "The shift exceeds the gap that it corrects, so the strength of the absorption near the edge is uncertain. Where that absorption is strong, the index is uncertain too, even at long wavelengths. In a magnet one shift for all transitions is crude, and those within an ion's own shell, which colour many such crystals, are missing.", "The remaining notes are on the crystal's structure and ground state.", "In r²SCAN+rVV10, a gap as narrow as this crystal's is often half the real one, or less."]}, "run_times": {"this_property": ["HSE06 single point with band energies, 2 runs (16 atoms, 24 k-points, spin-polarised): 2.8 min (bands at 9 k-points) and 3.2 min (bands at 8 k-points) on 16 vCPUs (Intel Xeon).", "PBEsol+U single point (16 atoms, 15 k-points, spin-polarised): 22 s on 4 vCPUs (Intel Xeon).", "HSE06 single point (16 atoms, 24 k-points, spin-polarised): 87 s on 16 vCPUs (Intel Xeon).", "r²SCAN+rVV10 single point with independent-particle optics (16 atoms, 240 k-points, 120-point k-mesh for the optics, 164 bands, k·p interpolation between the k-points, spin-polarised): 5.5 min on 16 vCPUs (Intel Xeon).", "r²SCAN+rVV10 single point with independent-particle optics (16 atoms, 240 k-points, 1 k-point for the optics, 21 empty bands, spin-polarised): 4.5 min on 16 vCPUs (Intel Xeon).", "Together these used 4.7 vCPU-hours."]}}